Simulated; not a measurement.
{"formula": "Ti3TeI4Br3", "space_group": "P3m1", "property": "refractive index and optical absorption", "method": {"name": "r²SCAN+U+rVV10 by independent particles, moved to HSE06's gap, without excitons, local fields, phonons or spin–orbit coupling", "program": "dft", "known_error": "We have no test on magnets, and in our tests on 54 other crystals with direct gaps over 1.2 eV, it missed the refractive index measured below the gap by 3% on average."}, "notes": ["HSE06 can hold up moments and open a false gap in a compound that is really a metal, as many with one d electron or a mixed valence are.", "The onsets share the error of HSE06's gap. In our tests on 44 magnetic insulators of 3d metals, HSE06 missed the measured gap, mostly an edge of absorption, by 0.7 eV on average, and was usually too wide.", "The remaining notes are on the crystal's structure and ground state.", "In our tests on five chlorides and bromides, the gap in r²SCAN with a U was up to 1.5 eV too narrow.", "r²SCAN+U+rVV10 can choose the wrong magnetic order, or give one to a crystal that really has none.", "A U can give moments to a compound with one d electron that really has none, as it does the metal SrVO₃, and VO₂, whose ions really pair."], "caution": "Some of these results are doubtful; see the notes after them.", "values": {"refractive_index_at_long_wavelengths": 2.39, "electronic_permittivity": 5.71, "refractive_index_at_589_nm": 2.74, "refractive_index_at_589_nm_by_polarisation": {"across c": 2.83, "along c": 2.57}, "birefringence_at_long_wavelengths": 0.14, "birefringence_at_589_nm": 0.285, "abbe_number": null, "onset_of_direct_absorption_at_1_per_μm_eV": 2.21, "onset_above_band_gap_eV": 0.24, "onset_of_direct_absorption_at_10_per_μm_eV": 2.69, "direct_absorption_at_589_nm_per_μm": 0, "efficiency_of_an_ideal_solar_cell_0.5_μm_thick_by_direct_absorption_percent": 16.2}, "structure": {"cell": {"a": 7.917, "c": 6.543}, "sites": [["Ti", "3d", 0.1662, 0.8338, 0], ["Te", "1a", 0, 0, 0.2413], ["I", "1b", "1/3", "2/3", 0.7234], ["I", "3d", 0.8337, 0.1663, 0.7466], ["Br", "3d", 0.4887, 0.5113, 0.2126]], "relaxed_in": "r²SCAN+U+rVV10 (U = 1.4 eV on Ti)", "starting_structure": "a calculated one, made by putting other elements into a structure from the Materials Project or the Crystallography Open Database and relaxing it with the learned potential PET-OMat"}, "ground_state": {"method": "r²SCAN+U+rVV10", "program": "dft", "energy_above_hull_meV_per_atom": 26, "magnetic_order": "antiferromagnetic"}, "notes_on_the_results": {"notes": ["Every transition is moved up by 0.71 eV, which makes the least direct gap 2.13 eV, as in HSE06. The band gap in HSE06 is 1.97 eV, and without phonons nothing is absorbed between the two.", "The transition across r²SCAN+U+rVV10's least direct gap is forbidden or nearly so: its Kane energy 2|p|²/m is under 0.01 eV. The first transition at that point whose mean Kane energy is 1 eV or more lies 2.59 eV higher.", "Some polarisation reaches 1 per μm at 2.19 eV, and at 2.32 eV all of them do, a spread of 0.12 eV. By axis, it is first reached at 2.20 eV across c and 2.32 eV along c.", "Up to 9 eV, the mean ε₂, smoothed by 0.1 eV, has peaks of 5.0 at 3.0 eV and 5.3 at 4.8 eV.", "The mean index rises by 0.2199 from 656 to 486 nm, for an Abbe number of 8.0, which doesn't count, since the crystal absorbs at or near those wavelengths.", "Sunlight (AM1.5G) offers 15.3 mA/cm² above the band gap of 1.97 eV, of which a film 500 nm thick on a mirror, with no reflection at its front, absorbs 10.6 by direct transitions. With only the radiative loss of a perfect absorber with that gap, a film's efficiency would be 16.2%.", "In a magnet one shift for all transitions is crude, and those within an ion's own shell, which colour many such crystals, are missing. Its magnetic order, with its orbitals, has less symmetry than the given structure, and so adds to any difference between polarisations. Domains, or warmth, would average that part out. Local fields would lower the index and the absorption most for light polarised perpendicular to its layers. In our tests on four layered semiconductors, that index less the one within the layers was 0.2 to 0.6 too high, so a large birefringence may be half the real one, and a small one many times too small or of the wrong sign. If p, d or f levels of Te and I form a band edge, spin–orbit coupling mixes them, which can brighten a weak or forbidden transition, though not one that parity forbids, and can shrink the spread between polarisations.", "The order of its spins splits polarisations that the given structure makes alike, so the spread of the onsets is unsure, and the birefringence may owe something to that order.", "Spin–orbit coupling, which is left out, narrows the band gap by an estimated 0.05 eV, and may move the onsets by as much. The absorption at 589 nm could then be much stronger."]}, "run_times": {"this_property": ["HSE06 single point with band energies (22 atoms, 12 k-points, bands at 8 k-points, spin-polarised): 5.9 min on 32 vCPUs (Intel Xeon).", "r²SCAN+U+rVV10 single point with independent-particle optics (22 atoms, 72 k-points, 294 bands, k·p interpolation between the k-points, spin-polarised): 10 min on 16 vCPUs (Intel Xeon).", "r²SCAN+U+rVV10 single point with independent-particle optics (22 atoms, 72 k-points, 1 k-point for the optics, 66 empty bands, spin-polarised): 13 min on 16 vCPUs (Intel Xeon).", "Together these used 9.3 vCPU-hours."]}}